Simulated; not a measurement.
{"formula": "Y3InN2", "space_group": "P6_3/mmc", "property": "orbital make-up of the electronic states", "method": {"name": "r²SCAN, with Löwdin's projections of the states", "program": "our DFT code", "known_error": "In our tests on 61 crystals, our DFT code and VASP agreed within 0.05 eV on a centre and 1 point on a share nine times in ten, but another choice of orbitals often changes a share by 10 to 60% of itself, and typically moves a centre by 0.1 eV, or by 0.3 for an early metal's d and 0.7 for a metal's p."}, "notes": ["Our DFT code projects the states on free atoms' orbitals, made orthogonal by Löwdin's method, and our own script averages over energy, so counts and shares are approximate.", "A shell's centre is the mean energy of the middle 80% of its filled states, over all its element's atoms, and its marks are the means around their 10% and 90% points. Its count includes its share of the bonds, so a formally empty shell has one too.", "What a shell has below the lowest energy that is counted, as in the 2s bands of N, O and F, is left out, so its count can be short.", "Energies are from the Fermi level, and states are counted down to −12 eV, or −17 for In 5s. A shell may have gaps between its marks, so its centre is a mean and needn't be a level. Weight in a distant band can pull a mark far out, and the centre too.", "Densities of states are of both spins, and are converged to about 5%, except beside narrow peaks and in dips. Those at the Fermi level are averaged over about 0.1 eV, so beside a steep edge they take in its tail.", "The rest of the states lies in shells that aren't named, such as most elements' outer s, or in no orbital, as between the atoms. Most metals' empty p shells aren't projected on, so their neighbours' counts and shares take in part of that weight.", "The d shell of Y is wide enough to take in part of the neighbours' states, so its weight in the filled states and at the Fermi level can be too high.", "These states are calculated without spin–orbit coupling, which would split In 5p."], "structure": {"cell": {"a": 3.504, "c": 21.395}, "sites": [["Y", "2a", 0, 0, 0], ["Y", "4f", "1/3", "2/3", 0.1271], ["In", "2b", 0, 0, 0.25], ["N", "4f", "1/3", "2/3", 0.568]], "relaxed_in": "r²SCAN", "starting_structure": "a calculated one from the Open Quantum Materials Database"}, "values": {"filled_shells": {"Y 4d": {"electrons_per_atom": 1.6, "centre_eV": -2.74, "lower_mark_eV": -4.7, "upper_mark_eV": -0.4}, "In 5s": {"electrons_per_atom": 1.2, "centre_eV": -4.94, "lower_mark_eV": -7.1, "upper_mark_eV": -2.3}, "In 5p": {"electrons_per_atom": 2.2, "centre_eV": -1.64, "lower_mark_eV": -5.4, "upper_mark_eV": -0.4}, "N 2p": {"electrons_per_atom": 4.1, "centre_eV": -3.54, "lower_mark_eV": -4.5, "upper_mark_eV": -2.9}}, "states_at_the_fermi_level_per_eV_per_atom": 0.32, "mean_states_per_eV_per_atom_in_ranges_from_the_fermi_level": {"−1.5 to 0 eV": 0.38, "−0.3 to 0 eV": 0.31, "0 to 0.3 eV": 0.32, "0 to 1.5 eV": 0.35}, "shares_at_the_fermi_level_percent": {"Y 4d": 74, "In 5p": 18, "N 2p": 3, "In 5s": 2, "the rest": 3}, "states_at_the_fermi_level_per_eV_per_atom_of_its_element": {"Y 4d": 0.48, "In 5s": 0.043, "In 5p": 0.34, "N 2p": 0.03}}, "ground_state": {"method": "r²SCAN", "program": "our DFT code", "energy_above_hull_meV_per_atom": 49, "magnetic_order": "none"}, "notes_on_the_results": {"notes": ["Within 1.5 eV of the Fermi level the density of states, per eV and atom and averaged over about 0.1 eV, is highest (0.72) at −0.55 eV. It stays above half of that from −0.83 to −0.38 eV. Within 1.5 eV of the Fermi level it is lowest (0.24) at +0.60 eV."]}, "run_times": {"this_property": ["Our DFT code, r²SCAN single point with density of states (12 atoms, 432 k-points, 1,452-point k-mesh for the density of states): 13 s on 16 vCPUs (AMD EPYC)."]}}